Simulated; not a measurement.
{"formula": "MgSnP2O7", "space_group": "P-1", "property": "refractive index and optical absorption", "method": {"name": "r²SCAN by independent particles, moved to HSE06's gap, without excitons, local fields, phonons or spin–orbit coupling", "program": "dft", "known_error": "In our tests on 54 crystals with direct gaps over 1.2 eV, it missed the refractive index measured below the gap by 3% on average, while Abbe numbers were about a quarter too high, and absorption near the edge was often only half the measured."}, "notes": ["Local fields, which are strong in a molecule or a molecular ion, would lower the index most along its bonds, and can halve the birefringence.", "Coordinates of k are in the reciprocal axes of the conventional cell.", "The remaining notes are on the crystal's structure and ground state.", "The gap in r²SCAN is typically 20 to 30% too narrow, by our tests."], "caution": "The crystal's structure or ground state is in some doubt; see the notes after the results.", "values": {"refractive_index_at_long_wavelengths": 1.81, "electronic_permittivity": 3.29, "refractive_index_at_589_nm": 1.85, "refractive_index_at_589_nm_by_polarisation": {"at 38° from c": 1.81, "at 37° from a": 1.83, "at 37° from b": 1.91}, "birefringence_at_long_wavelengths": 0.075, "birefringence_at_589_nm": 0.104, "abbe_number": 28, "onset_of_direct_absorption_at_1_per_μm_eV": 4.53, "onset_above_band_gap_eV": 0.06, "onset_of_direct_absorption_at_10_per_μm_eV": 4.55, "direct_absorption_at_589_nm_per_μm": 0, "efficiency_of_an_ideal_solar_cell_0.5_μm_thick_by_direct_absorption_percent": 0.0}, "structure": {"cell": {"a": 6.599, "b": 6.617, "c": 6.854, "alpha": 83.24, "beta": 87.95, "gamma": 65.54}, "sites": [["Mg", "2i", 0.1779, 0.3839, 0.1766], ["Sn", "2i", 0.3912, 0.7449, 0.3476], ["P", "2i", 0.1637, 0.1747, 0.635], ["P", "2i", 0.2616, 0.7558, 0.8855], ["O", "2i", 0.0621, 0.6371, 0.3425], ["O", "2i", 0.1221, 0.6182, 0.9149], ["O", "2i", 0.136, 0.9456, 0.7075], ["O", "2i", 0.2354, 0.1528, 0.4208], ["O", "2i", 0.2574, 0.8765, 0.0618], ["O", "2i", 0.3373, 0.1798, 0.7713], ["O", "2i", 0.5011, 0.3748, 0.1825]], "relaxed_in": "r²SCAN", "starting_structure": "a calculated one from the Alexandria database"}, "ground_state": {"method": "r²SCAN", "program": "dft", "energy_above_hull_meV_per_atom": 53, "magnetic_order": "none"}, "notes_on_the_results": {"notes": ["Every transition is moved up by 0.65 eV, which makes the least direct gap 4.53 eV, as in HSE06. The band gap in HSE06 is 4.47 eV, and without phonons nothing is absorbed between the two.", "The transition across r²SCAN's least direct gap, at a point near k = (0.42, 0.23, −0.12), is allowed: its Kane energy 2|p|²/m is 1.49 eV, as a mean over polarisations.", "Some polarisation reaches 1 per μm at 4.53 eV, and each has done so by 5.17 eV. But they don't all reach it at once until 5.43 eV.", "Up to 12 eV, the mean ε₂, smoothed by 0.1 eV, has peaks of 3.6 at 4.8 eV, 3.7 at 6.6 eV, 2.2 at 7.5 eV and 2.2 at 8.7 eV.", "The onsets share the error of HSE06's gap. In our tests on crystals other than halides to which it gave 4 to 6 eV, HSE06 missed 14 measured band gaps by 0.4 eV on average, nearly always too narrow, and 28 edges of absorption by as much, either way.", "The remaining notes are on the crystal's structure and ground state.", "Another structure of this formula, one from the Materials Project in space group P2_1/c, lies 17 meV per atom below the crystal."]}, "run_times": {"this_property": ["HSE06 single point with band energies (22 atoms, 3×3×3 k-mesh, bands at 8 k-points): 39 s on 16 vCPUs (Intel Xeon).", "r²SCAN single point with independent-particle optics (22 atoms, 64 k-points, 137 bands, k·p interpolation between the k-points): 33 s on 16 vCPUs (Intel Xeon).", "r²SCAN single point with independent-particle optics (22 atoms, 64 k-points, 1 k-point for the optics, 37 empty bands): 16 s on 16 vCPUs (Intel Xeon).", "Together these used 23 vCPU-minutes."]}}